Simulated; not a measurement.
{"formula": "V4C2As", "space_group": "Pnma", "property": "orbital make-up of the electronic states", "method": {"name": "r²SCAN, with Löwdin's projections of the states", "program": "our DFT code", "known_error": "In our tests on 61 crystals, our DFT code and VASP agreed within 0.05 eV on a centre and 1 point on a share nine times in ten, but another choice of orbitals often changes a share by 10 to 60% of itself, and typically moves a centre by 0.1 eV, or by 0.3 for an early metal's d and 0.7 for a metal's p."}, "notes": ["Our DFT code projects the states on free atoms' orbitals, made orthogonal by Löwdin's method, and our own script averages over energy, so counts and shares are approximate.", "A shell's centre is the mean energy of the middle 80% of its filled states, over all its element's atoms, and its marks are the means around their 10% and 90% points. Its count includes its share of the bonds, so a formally empty shell has one too.", "Energies are from the Fermi level, and states are counted down to −17 eV. A shell may have gaps between its marks, so its centre is a mean and needn't be a level. Weight in a distant band can pull a mark far out, and the centre too.", "Densities of states are of both spins, and are converged to about 5%, except beside narrow peaks and in dips. Those at the Fermi level are averaged over about 0.1 eV, so beside a steep edge they take in its tail.", "The rest of the states lies in shells that aren't named, such as most elements' outer s, or in no orbital, as between the atoms. Most metals' empty p shells aren't projected on, so their neighbours' counts and shares take in part of that weight."], "caution": "The crystal's structure or ground state is in some doubt; see the notes after the results.", "values": {"filled_shells": {"V 3d": {"electrons_per_atom": 3.9, "centre_eV": -2.66, "lower_mark_eV": -6.8, "upper_mark_eV": -0.4}, "C 2p": {"electrons_per_atom": 3.3, "centre_eV": -4.51, "lower_mark_eV": -6.2, "upper_mark_eV": -3.1}, "As 4s": {"electrons_per_atom": 1.5, "centre_eV": -12.49, "lower_mark_eV": -13.9, "upper_mark_eV": -9.2}, "As 4p": {"electrons_per_atom": 3.7, "centre_eV": -4.76, "lower_mark_eV": -6.9, "upper_mark_eV": -2.3}}, "states_at_the_fermi_level_per_eV_per_atom": 0.53, "mean_states_per_eV_per_atom_in_ranges_from_the_fermi_level": {"−1.5 to 0 eV": 0.61, "−0.3 to 0 eV": 0.59, "0 to 0.3 eV": 0.64, "0 to 1.5 eV": 0.92}, "shares_at_the_fermi_level_percent": {"V 3d": 91, "C 2p": 3, "As 4p": 2, "the rest": 3}, "states_at_the_fermi_level_per_eV_per_atom_of_its_element": {"V 3d": 0.85, "C 2p": 0.064, "As 4s": 0.012, "As 4p": 0.093}}, "structure": {"cell": {"a": 9.362, "b": 3.008, "c": 11.095}, "sites": [["V", "4c", 0.0327, 0.25, 0.2156], ["V", "4c", 0.1157, 0.25, 0.9765], ["V", "4c", 0.1972, 0.25, 0.6354], ["V", "4c", 0.4135, 0.25, 0.93], ["C", "4c", 0.4149, 0.25, 0.5971], ["C", "4c", 0.4494, 0.25, 0.1081], ["As", "4c", 0.2655, 0.25, 0.3258]], "relaxed_in": "r²SCAN", "starting_structure": "a calculated one from the Alexandria database"}, "ground_state": {"method": "r²SCAN", "program": "our DFT code", "energy_above_hull_meV_per_atom": 42, "magnetic_order": "antiferromagnetic", "kind_of_order_is_decided_in_this_method": false}, "notes_on_the_results": {"notes": ["Within 1.5 eV of the Fermi level the density of states, per eV and atom and averaged over about 0.1 eV, is highest (1.41) at the upper end of that range. Within 1.5 eV of the Fermi level it is lowest (0.41) at the lower end of that range.", "The remaining notes are on the crystal's structure and ground state.", "The magnetic order is undecided, since the lowest states are too close to rank with confidence. Only some starts reach its moments, and DFT often gives such a metal moments that the real one lacks, so this one's may not be real."]}, "run_times": {"this_property": ["Our DFT code, r²SCAN single point with density of states (56 atoms, 96 k-points, 504-point k-mesh for the density of states, spin-polarised): 57 min on 16 vCPUs (Intel Xeon)."]}}